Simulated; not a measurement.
{"film": "amorphous In–Ga–Zn oxide (In:Ga:Zn = 2:3:1)", "defect": "one added H", "series": "Added H atoms in amorphous In–Ga–Zn oxide (In:Ga:Zn = 2:3:1), from site to site", "method": "Plane-wave PAW DFT in our DFT code, at the one k-point (¼, ¼, ¼) and at the film's own fixed lattice. r²SCAN found the structures, with the middle of a smooth cutoff at 330 eV in the searches and then at 540 eV. HSE06, DD-PBE0 and HISS are single points at those structures, at 510 eV. DD-PBE0 has 1/ε∞ = 0.282 of exact exchange, by the film's calculated ε∞, and HISS is a double range-separated hybrid. An even number of electrons was relaxed without spin, and then tested for a lower magnetic state in r²SCAN, but in the hybrids only at saddles with a narrow gap. \"HSE06, relaxed\" is no single point, but has each structure converged again in HSE06. At each charge DFT relaxed starting structures about the site, and for a full shell that stayed there a learned potential proposed more. The lowest form at the site was taken, which needn't be the lowest in the cell. Where hops were searched, it then settled, step by step, into any lower minimum that it reaches with its electrons kept, either over less than 0.2 eV or, if that minimum is no hop away, by a way no higher than its lowest hop. Values are for the settled form unless they say otherwise. H was searched throughout one sphere, of radius 3.5 Å about an O, so its forms lie at different places. At +1 it's a hydroxyl. At −1 it was searched as H⁻ on metal, and separately as a hydroxyl beside two electrons that metals trap within 4.2 Å of the H, and a level takes the lower of those in each method unless it says otherwise. That second search mostly began by drawing two metals together as the O between them made way. It had no learned potential, hops or settling, so how fast its form arises is unknown, and charge 0 wasn't started from it. A formation energy has the Fermi level at the conduction edge, counts O from ½O₂ and H from ½H₂ at rest, and has Kumagai and Oba's correction for a charge's images. A level (q/q′) is the Fermi level at which those charges tie. Levels are counted from the same method's conduction edge in the perfect cell, with its atoms at rest, so a negative one is in the gap and a positive one in the band. That edge is at Γ, from a 2×2×2 mesh. Electrons that spread over more than a quarter of the atoms are the band's, and give no value. Atoms' shares and charges, lengths and harmonic wavenumbers are r²SCAN's. A free energy adds the ideal gas and three modes for each atom that comes or goes, and no other change in the film's vibrations or edges. To see whether the glass itself had relaxed, each full shell's form was undone, with any missing O put back in the best of up to 25 holes. A form one hop away wasn't, and may include such a gain. It's the end of one of the lowest few hops, and others may end lower. In, Ga and Zn count as bonded to O within 2.65, 2.35 and 2.5 Å, and to H within 2.45, 2.2 and 2.25. A bond to O is broken or made if it passes that by 0.15 Å on both sides. Coordinates are in Å from the O, the vacant site, the H or the middle of two H.", "film's_making": "The film is modelled by 8 cubic, periodic and stoichiometric cells of 174 atoms, with no surface and no hydrogen of their own. A learned potential cooled each from a melt, at 10 K/ps from 1,900 to 700 K, at no pressure. r²SCAN relaxed the cells to zero pressure, though a cube keeps a shear stress of about 1 GPa, and aged them: it put a vacancy (neutral, and +2) or a proton at each O, or a hydride beside each metal atom, relaxed, undid that and relaxed again, and kept any form that was over 0.04 eV lower with no O–O or metal–metal bond. A wider search can still find lower ones. A sputtered or ALD film isn't made so, and its structure may differ.", "known_errors": "At 34 sites r²SCAN's search was repeated with twice the effort and another seed. Of their 60 forms, 49 kept their energy within 0.05 eV. Seven came out lower, by up to 0.4 eV (about 30% of r²SCAN's gap), and four higher, by up to 0.75. Forms in five compositions were relaxed again in cells eight times as large, in r²SCAN at the lower cutoff and with no new search. Some bare vacancies then gave their electrons to the band, and fell by 0.4 to 1.5 eV (30% of r²SCAN's gap or more), so the small cell can hold forms that a film wouldn't. They were all three neutral ones whose filled level lay within 0.3 eV of the conduction edge, three of 13 from there to 0.7, and seven of nine at +1 within 0.6, but none of 13 deeper forms. With electrons kept at the defect, 39 levels moved by 0.05 eV (root mean square; 4% of that gap), and 81 formation energies by 0.06, but 20 others, in which more than five atoms move over 0.5 Å, by 0.18 (15%). At the same structures, 16 r²SCAN levels differed in VASP by 0.04 eV, and 40 formation energies by 0.07 (root mean squares; 3 and 5% of the gap). From each method's conduction edge, 29 levels lay on average 0.57 eV higher in r²SCAN than in the RPA with G₀W₀'s edge, and 0.40 higher in HSE06 (19 and 14% of G₀W₀'s gap). DD-PBE0's and HISS's differed from the RPA's by 2 and 5% of it (root mean squares), though their gaps are 17% wider. Those tests were made before the hydroxyl was searched at −1. With about twice the starts its energy stayed within 0.05 eV at 17 of 24 sites, fell at six, by up to 0.3 eV (about 25% of r²SCAN's gap), and rose at one, by 0.4. A site then also starts from the whole cell's other minima, which lowered about one in eight, by a median of 0.3 eV and up to 1.2. Others may be missed by as much. In cells eight times as large, 20 forms with two electrons trapped beside one H were relaxed again too. Five of the nine whose filled level lay over r²SCAN's conduction edge or within 0.3 eV of it gave them to the band, but none of 11 deeper ones. With their electrons kept, their levels moved by 0.05 eV (root mean square; 3% of r²SCAN's gap). With the hydroxyl, 13 r²SCAN levels differed in VASP by 0.02 eV (2% of the gap), and 11 lay on average 0.57 eV over the RPA's, HSE06's 0.36 over, DD-PBE0's 0.04 under and HISS's 0.06 over (19, 12, 1 and 2% of G₀W₀'s gap). The correction for images puts its whole charge at the H, which by a model of two point charges lowers its level by about 0.02 eV.", "lab_check": "We found no measured thermodynamic level or formation energy of this defect in an amorphous film, so those and their trends with composition are unchecked. r²SCAN and HSE06 make H a shallow donor in crystalline ZnO, In₂O₃ and β-Ga₂O₃, as H or muonium is observed to be, while DD-PBE0 and HISS put its (+1/−1) level 0.3 eV under β-Ga₂O₃'s conduction edge. In dense amorphous InGaZnO₄ each method makes the lowest H⁺ stabler than the lowest H⁻ up to the conduction edge, in all eight cells, and in HSE06 no neutral atom was stable at any of 58 sites, as measured carriers and muons imply. A hydroxyl beside two trapped electrons, which was searched after that check, is stabler than the cell's lowest H⁺ at the edge in one of them in DD-PBE0 and HISS, and in none in r²SCAN or HSE06. With no bar set, H⁻'s filled level there (at the 50 or so sites where it stood out from the valence band) was on average 27% shallower in HSE06 than a measured state that grows with H but may be OH's, and 3 to 6% deeper in HISS and DD-PBE0. Five of hydrogen's harmonic wavenumbers in crystalline ZnO and In₂O₃ were 5.3% from measured ones in r²SCAN (root mean square, with the stretches' anharmonicity taken out), which just misses our bar of 5%. HSE06's gap of amorphous InGaZnO₄ is 21% under measured ones, and DD-PBE0's and HISS's are 8 to 9% over.", "cell": {"atoms": "In24 Ga36 Zn12 O102", "side_Å": 12.95, "film's_density_g/cm³": 5.81}, "site": "cell 5, site 122, an O that was chosen at random, apart from its cell's others", "cell's_gap_eV": {"r²SCAN": 1.56, "HSE06": 2.67, "DD-PBE0": 3.69, "HISS": 3.62, "HSE06, relaxed": 2.74}, "calculated_static_permittivity_in_the_correction": 12.9, "charges": [{"charge": "+1", "starting_structures": "64, of which 13 went to another place or bonding", "hydrogen_is": "a hydroxyl", "hydrogen": [{"nearest_O_Å": 0.983, "next_O_Å": 1.67, "between_those_O_Å": 2.65, "nearest_O's_metals": "Ga at 1.90 Å (5 O), In at 2.09 Å (6 O)", "Bader_charge_e": 0.63}], "from_the_chosen_site_Å": 3.34, "film's_change": {"furthest_move": "O by 0.68 Å", "move_over_0.5_Å": "2 O", "bonds_broken": "1 In–O, 1 Ga–O and 2 Zn–O"}, "atoms_within_3.5_Å_xyz": "H 0.00 0.00 0.00; O -0.63 0.46 0.60; O 1.18 -0.59 -1.03; O -0.03 -2.32 0.85; Ga -2.41 0.82 0.06; Ga 1.64 -1.97 0.17; Ga 1.99 1.09 -1.31; Zn -1.60 -2.19 -0.43; O -2.45 -0.55 -1.25; In -0.34 1.00 2.60; O 0.83 2.49 -1.03; Zn 0.03 -0.83 -2.72; O -0.47 1.10 -3.10; Ga -0.77 2.58 -1.98; O -0.55 -2.61 -2.08; O 1.91 0.77 2.70; O -2.36 2.18 -1.16", "H's_wavenumbers_cm⁻¹": [3276, 1130, 809], "formation_energy_eV": {"r²SCAN": -1.23, "HSE06": -1.11, "DD-PBE0": -0.71, "HISS": -0.88, "HSE06, relaxed": -1.07}, "of_which_the_images'_correction_in_r²SCAN_eV": 0.11, "to_add_for_a_free_energy_eV": {"for its H, against 0.05 bar of H₂": {"100 °C": 0.44}}}, {"charge": "0", "searched_without": "any start from the hydroxyl beside trapped electrons, which with one electron may be a form too, and the lowest", "starting_structures": "2, of which 2 gave electrons to the conduction band", "no_form": "r²SCAN found none here, and the hybrids weren't tried."}, {"charge": "−1", "searched_as": "H⁻ on metal", "starting_structures": "45, of which 6 went to another place or bonding and 8 gave electrons to the conduction band", "hydrogen_is": "H on metal", "hydrogen": [{"nearest_O_Å": 2.247, "its_metals": "Ga at 1.56 Å (3 O)", "Bader_charge_e": -0.43}], "from_the_chosen_site_Å": 2.1, "film's_change": {"furthest_move": "Ga by 0.76 Å", "move_over_0.5_Å": "1 Ga", "bonds_broken": "1 Ga–O"}, "atoms_within_3.5_Å_xyz": "H 0.00 0.00 0.00; Ga 0.44 -0.58 1.38; O 1.60 -0.03 -1.58; Ga -1.94 -1.15 0.05; O 0.28 2.34 0.02; O -0.81 -1.91 1.30; Ga 0.09 -0.60 -2.43; O -1.49 -1.23 -1.73; O -2.44 0.42 0.93; Ga 1.74 1.83 -1.02; O 0.11 0.80 2.62; O 2.07 -1.33 1.63; Ga 0.93 2.23 1.79; In -2.04 2.26 -0.16; O -2.63 1.27 -1.92", "H's_wavenumbers_cm⁻¹": [1957, 840, 774], "highest_filled_Kohn–Sham_level_with_over_8%_on_H,_where_near_or_over_the_valence_edge_eV": {"r²SCAN": -1.46, "HSE06": -2.34, "DD-PBE0": -3.33, "HISS": -3.22, "HSE06, relaxed": -2.35}, "formation_energy_eV": {"r²SCAN": 1.44, "HSE06": 1.28, "DD-PBE0": 0.84, "HISS": 0.86, "HSE06, relaxed": 1.25}, "of_which_the_images'_correction_in_r²SCAN_eV": 0.11, "a_lower_form_one_hop_away": {"hop": "H moves among the metals", "barrier_in_r²SCAN_eV": 0.97, "formation_energy_eV": {"r²SCAN": 0.83, "HSE06": 0.66, "DD-PBE0": 0.22, "HISS": 0.23, "HSE06, relaxed": 0.63}}, "to_add_for_a_free_energy_eV": {"for its H, against 0.05 bar of H₂": {"100 °C": 0.34, "250 °C": 0.46}}}, {"charge": "−1", "searched_as": "a hydroxyl beside two trapped electrons", "starting_structures": "98, of which 41 gave electrons to the conduction band and 9 went to another place or bonding. The structure given was relaxed from a minimum of another search in this cell", "hydrogen_is": "a hydroxyl", "hydrogen": [{"nearest_O_Å": 0.997, "next_O_Å": 1.6, "between_those_O_Å": 2.6, "nearest_O's_metals": "Ga at 1.89 Å (5 O), In at 2.10 Å (6 O)", "Bader_charge_e": 0.63}], "trapped_electrons": {"of_the_highest_filled_level": "Ga with 3 O has 17% (and gains 0.67 e), Ga with 3 O has 15% (and gains 0.55 e)", "closest_of_those_metals": "Ga–Ga at 2.43 Å, against 3.20 in the perfect film"}, "from_the_chosen_site_Å": 3.4, "film's_change": {"furthest_move": "O by 1.67 Å", "move_over_0.5_Å": "4 O and 1 Ga", "bonds_broken": "2 In–O, 3 Ga–O and 2 Zn–O", "bonds_made": "1 In–O, 1 Ga–O and 1 Zn–O"}, "atoms_within_3.5_Å_xyz": "H 0.00 0.00 0.00; O -0.66 0.36 0.66; O 1.09 -0.53 -1.04; Ga -2.40 0.83 0.11; O 0.08 -2.39 0.88; Ga 1.81 -1.80 0.37; Ga 1.95 1.12 -1.28; Zn -1.48 -2.19 -0.38; O 0.79 2.51 -0.97; Zn 0.03 -0.80 -2.70; O -2.49 -0.58 -1.19; In -0.32 1.03 2.62; Ga -0.77 2.59 -1.95; O -0.52 1.13 -3.09; Ga 3.03 0.02 1.42; O -0.50 -2.60 -2.06; O -2.36 2.17 -1.13; O 1.92 0.86 2.70", "H's_wavenumbers_cm⁻¹": [2988, 1194, 926], "trapped_electrons'_Kohn–Sham_level_eV": {"r²SCAN": -0.8, "HSE06": -1.54, "DD-PBE0": -2.47, "HISS": -2.22, "HSE06, relaxed": -1.62}, "formation_energy_eV": {"r²SCAN": 0.97, "HSE06": 0.68, "DD-PBE0": 0.25, "HISS": 0.28, "HSE06, relaxed": 0.64}, "of_which_the_images'_correction_in_r²SCAN_eV": 0.07, "to_add_for_a_free_energy_eV": {"for its H, against 0.05 bar of H₂": {"100 °C": 0.43}}, "relaxed_at_+1,_in_r²SCAN_at_the_lower_cutoff": {"over_the_form_given_at_+1_eV": 0.0, "film's_furthest_atom_from_its_first_place_Å": 0.66}}], "level_(+1/−1)_from_the_conduction_edge_eV": {"r²SCAN": 1.1, "HSE06": 0.89, "DD-PBE0": 0.48, "HISS": 0.58, "HSE06, relaxed": 0.86}, "that_level_with_each_form_at_−1_eV": {"searched as H⁻ on metal": {"r²SCAN": 1.34, "HSE06": 1.19, "DD-PBE0": 0.78, "HISS": 0.87, "HSE06, relaxed": 1.16}, "searched as a hydroxyl beside two trapped electrons": {"r²SCAN": 1.1, "HSE06": 0.89, "DD-PBE0": 0.48, "HISS": 0.58, "HSE06, relaxed": 0.86}}, "that_level_with_the_lower_forms_one_hop_away_eV": {"r²SCAN": 1.03, "HSE06": 0.88, "DD-PBE0": 0.46, "HISS": 0.55, "HSE06, relaxed": 0.85}, "stable_charge_at_the_conduction_edge,_before_any_hop": {"r²SCAN": "+1", "HSE06": "+1", "DD-PBE0": "+1", "HISS": "+1", "HSE06, relaxed": "+1"}, "those_methods_agree_on_it": true, "note_on_the_runs": "A run of rough relaxations has up to four, with the time of all and the steps of the longest.", "run_times": ["rough r²SCAN relaxations of a search, in our DFT code, 62 runs (174 to 175 atoms): 76 to 3,044 s each on 4 vCPUs (AMD EPYC, Intel Xeon).", "relaxations with a learned potential, and not DFT, 2 runs (175 atoms): 5 to 7 s each on one shared H100.", "r²SCAN relaxation and single point, in our DFT code, 4 runs (174 to 175 atoms): 252 to 610 s each on 8 vCPUs (AMD EPYC, Intel Xeon).", "single points in HSE06, DD-PBE0, HISS, with the search for lower states, in our DFT code, 3 runs (175 atoms): 40 to 84 s each on one H100.", "HSE06 relaxation and single point, in our DFT code, 3 runs (175 atoms): 24 to 27 s each on one H100.", "r²SCAN force constants by finite differences, in our DFT code, 3 runs (175 atoms): 269 to 422 s each on 8 vCPUs (AMD EPYC, Intel Xeon).", "the molecule H₂ in each method, in our DFT code (2 atoms): 59 s on one H200.", "single points in HSE06, DD-PBE0, HISS, with the search for lower states, in our DFT code (174 atoms): 2,368 s on 16 vCPUs (Intel Xeon).", "HSE06 relaxation and single point, in our DFT code (174 atoms): 868 s on 16 vCPUs (Intel Xeon).", "single points in r²SCAN, HSE06, DD-PBE0, HISS, with the search for lower states, in our DFT code (174 atoms): 2,927 s on 32 vCPUs (AMD EPYC).", "single points in HSE06, with the search for lower states, in our DFT code (174 atoms): 46 s on one H100."]}